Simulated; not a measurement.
{"material": "amorphous Si₈₈Mg₁₂ oxynitride with 87% N", "family": "silicate glasses and oxynitrides", "design": {"base": "Si", "second": "Mg", "second_percent": 12, "third": null, "third_percent": 0, "fourth": null, "fourth_percent": 0, "nitrogen": 87}, "nominal_atomic_percent": {"Mg": 5.19, "N": 49.34, "O": 7.37, "Si": 38.09}, "method": "One cell of this glass, which learned potentials quenched from the melt and DFT then relaxed. One cell's values scatter about the glass's. Springs kept the hot anions from pairing. So fast a quench leaves more disorder than a real glass has, and the composition may really crystallise or unmix. VASP then calculated the cells in r²SCAN+rVV10 at one k-point, without spin. A cell counts as relaxed if no force is over 0.15 eV/Å. A learned potential proposes how the ions follow a strain or a field, and directions in which it slides are pinned. That can leave one cell's modulus a fifth too high. The moduli are Voigt's averages, an upper bound. Neighbours are counted within 1.32 times the cation's usual distance to its three nearest anions, and their means are over the cations. The mean bond length averages each kind of bond's median. The formation energy is from the elements' crystals and molecules, whose runs had their own cutoff and k-meshes, with no correction. The electrons' responses are plain r²SCAN's. The spectrum is of independent electrons on a finer mesh, with the empty bands raised by HSE06's shift. Tauc's line is fitted where α is 30,000 to 200,000 per cm, and no gap is given where it ends well below the cells' lowest transitions. The index is at 633 nm, from ε∞ in a finite field, with that spectrum's dispersion.", "check_against_measurements": {"summary": "Against measurements on dense films and bulk glasses of oxides and oxynitrides, this method's mean error, and its root-mean-square error in a change, were: density 1% low and 5% (45 cases); Young's modulus 18% low and 21% (29 cases); index 1% high and 3% (34 cases); dielectric constant κ 3% low and 37% (76 cases); Tauc gap 13% low and 23% (31 cases, and 1 with no value). Over amorphous materials of all sorts, they were 1% high and 2% for 50 bond lengths, and 1% high and 13% for 53 coordination numbers. No formation energy or thermal conductivity was compared.", "properties": {"density": {"bar": "met", "least_change_taken_as_resolved": "12%"}, "Young's modulus": {"bar": "missed, with an error in a change of 21% (23% among films), against a bar of 11% and 64% for predicting no change", "least_change_taken_as_resolved": "26%"}, "refractive index": {"bar": "missed, with an error in a change of 4.1% among films, against a bar of 3.5% and 19% for predicting no change", "least_change_taken_as_resolved": "7%"}, "dielectric constant κ": {"bar": "missed, with an error in a change of 37% (45% among films), against a bar of 15% and 90% for predicting no change", "least_change_taken_as_resolved": "45%"}, "Tauc gap": {"bar": "missed, with an error in a change of 23%, against a bar of 9% and 39% for predicting no change", "least_change_taken_as_resolved": "26%"}, "mean bond length": {"bar": "missed, with an error in a change of 2.7% among films, against a bar of 2% and 22% for predicting no change", "least_change_taken_as_resolved": "4%"}, "mean coordination number": {"bar": "missed, with an error in a change of 13% (15% among films), against a bar of 10% and 69% for predicting no change", "least_change_taken_as_resolved": "17%"}}}, "atoms_in_the_cell": {"Mg": 5, "N": 48, "O": 7, "Si": 37}, "density_g_per_cm3": 3.011, "youngs_modulus_gpa": 237.312, "mean_coordination": 4.095, "mean_bond_length_angstrom": 1.798, "formation_energy_ev_per_atom": -1.301, "bulk_modulus_gpa": 161.534, "shear_modulus_gpa": 94.535, "failures": [], "structure_from_the_learned_potential": {"cubic_cell_side_angstrom": 10.237, "positions_angstrom": {"Mg": [[4.764, 7.608, 2.871], [3.012, 2.615, 5.91], [1.268, 1.908, 3.021], [9.445, 6.542, 4.239], [2.117, 9.532, 7.244]], "N": [[3.757, 3.395, 9.66], [1.414, 4.301, 9.811], [4.392, 5.804, 5.932], [6.107, 9.043, 9.463], [1.987, 1.43, 9.724], [3.944, 8.69, 4.75], [6.498, 0.02, 4.225], [5.268, 2.168, 5.894], [4.076, 8.321, 1.107], [9.618, 5.505, 0.741], [8.051, 3.575, 9.908], [3.03, 0.837, 3.295], [5.556, 4.942, 3.555], [0.074, 3.009, 4.287], [4.568, 0.858, 0.734], [9.792, 7.936, 6.035], [2.937, 2.997, 1.748], [9.552, 2.901, 7.297], [3.131, 6.424, 3.918], [0.365, 10.191, 1.133], [5.918, 7.142, 7.778], [5.6, 9.601, 6.664], [8.108, 5.141, 4.749], [0.499, 9.551, 8.294], [2.063, 3.618, 7.28], [1.453, 7.794, 2.056], [3.049, 5.797, 1.395], [5.619, 4.308, 0.91], [9.11, 0.116, 6.132], [5.502, 2.311, 3.005], [1.646, 7.155, 9.678], [3.631, 5.762, 8.508], [7.22, 6.305, 10.014], [6.316, 7.525, 4.443], [0.632, 5.451, 3.183], [9.31, 1.203, 9.621], [7.389, 1.839, 7.66], [3.021, 0.612, 6.088], [4.664, 1.525, 8.2], [0.06, 2.67, 1.343], [2.124, 7.362, 6.693], [3.545, 8.713, 8.405], [7.981, 3.702, 2.437], [0.532, 5.21, 5.754], [5.982, 4.307, 8.111], [0.094, 5.719, 8.059], [7.803, 2.331, 4.869], [9.165, 8.999, 3.371]], "O": [[8.352, 8.292, 8.298], [7.663, 6.472, 2.519], [9.057, 8.044, 0.939], [6.424, 9.131, 1.868], [2.793, 3.927, 4.456], [1.224, 9.62, 4.63], [8.139, 0.845, 2.06]], "Si": [[0.459, 4.172, 7.164], [9.393, 9.106, 7.387], [9.058, 3.902, 1.099], [6.896, 6.023, 4.004], [7.035, 7.644, 8.984], [6.666, 4.627, 9.748], [9.383, 1.161, 1.078], [5.9, 2.627, 7.54], [8.34, 6.592, 1.059], [8.602, 2.46, 8.715], [2.847, 10.052, 4.577], [2.762, 7.23, 8.364], [8.55, 1.782, 6.328], [5.733, 8.938, 5.077], [4.073, 5.06, 4.418], [2.734, 4.268, 8.64], [9.873, 9.331, 4.944], [0.612, 0.345, 9.588], [8.646, 3.631, 4.108], [3.766, 1.659, 9.638], [0.549, 5.765, 9.722], [0.539, 6.642, 6.654], [4.59, 0.735, 6.704], [5.069, 5.698, 7.523], [0.01, 8.711, 1.885], [1.627, 2.863, 0.462], [4.047, 1.645, 2.235], [6.244, 1.737, 4.479], [5.162, 8.692, 8.059], [1.043, 4.387, 4.384], [2.689, 7.477, 0.804], [3.846, 4.329, 0.905], [6.23, 3.769, 2.413], [7.534, 9.787, 2.897], [5.253, 9.439, 0.663], [1.944, 6.264, 2.679], [3.343, 7.173, 5.446]]}}, "structure_relaxed_by_dft": {"cubic_cell_side_angstrom": 10.237, "positions_angstrom": {"Mg": [[4.768, 7.647, 2.892], [3.002, 2.614, 5.892], [1.3, 1.973, 3.01], [9.457, 6.524, 4.28], [2.118, 9.532, 7.236]], "N": [[3.745, 3.389, 9.665], [1.406, 4.294, 9.798], [4.39, 5.807, 5.935], [6.111, 9.038, 9.469], [1.989, 1.417, 9.721], [3.952, 8.697, 4.737], [6.497, 0.021, 4.23], [5.268, 2.169, 5.889], [4.083, 8.321, 1.111], [9.622, 5.498, 0.752], [8.048, 3.573, 9.909], [3.015, 0.839, 3.287], [5.557, 4.931, 3.555], [0.083, 3.016, 4.286], [4.568, 0.854, 0.731], [9.792, 7.935, 6.033], [2.935, 2.992, 1.745], [9.552, 2.904, 7.305], [3.136, 6.43, 3.92], [0.363, 10.179, 1.12], [5.913, 7.143, 7.78], [5.593, 9.606, 6.667], [8.108, 5.141, 4.75], [0.502, 9.532, 8.294], [2.067, 3.618, 7.274], [1.456, 7.797, 2.057], [3.037, 5.793, 1.396], [5.616, 4.307, 0.903], [9.114, 0.119, 6.132], [5.505, 2.304, 2.998], [1.647, 7.155, 9.684], [3.625, 5.764, 8.507], [7.226, 6.297, 10.007], [6.329, 7.53, 4.445], [0.628, 5.465, 3.195], [9.316, 1.206, 9.62], [7.387, 1.848, 7.657], [3.018, 0.612, 6.076], [4.655, 1.532, 8.194], [0.063, 2.671, 1.344], [2.124, 7.374, 6.691], [3.546, 8.718, 8.409], [7.98, 3.694, 2.438], [0.539, 5.215, 5.765], [5.974, 4.307, 8.108], [0.099, 5.722, 8.065], [7.808, 2.332, 4.87], [9.164, 8.999, 3.369]], "O": [[8.35, 8.29, 8.289], [7.646, 6.464, 2.508], [9.057, 8.039, 0.939], [6.418, 9.13, 1.877], [2.793, 3.93, 4.448], [1.231, 9.585, 4.639], [8.145, 0.842, 2.065]], "Si": [[0.459, 4.174, 7.172], [9.394, 9.106, 7.385], [9.055, 3.898, 1.104], [6.895, 6.02, 3.999], [7.035, 7.639, 8.981], [6.662, 4.623, 9.742], [9.389, 1.157, 1.08], [5.896, 2.626, 7.534], [8.341, 6.585, 1.055], [8.597, 2.457, 8.72], [2.841, 10.05, 4.569], [2.756, 7.236, 8.37], [8.556, 1.788, 6.329], [5.738, 8.939, 5.085], [4.079, 5.067, 4.419], [2.736, 4.266, 8.636], [9.872, 9.331, 4.941], [0.611, 0.333, 9.581], [8.646, 3.632, 4.11], [3.763, 1.654, 9.636], [0.548, 5.765, 9.73], [0.541, 6.644, 6.667], [4.582, 0.74, 6.7], [5.063, 5.702, 7.527], [0.011, 8.707, 1.884], [1.623, 2.856, 0.446], [4.047, 1.642, 2.232], [6.249, 1.736, 4.474], [5.163, 8.697, 8.061], [1.045, 4.397, 4.393], [2.694, 7.478, 0.808], [3.841, 4.328, 0.908], [6.229, 3.766, 2.406], [7.531, 9.785, 2.903], [5.258, 9.44, 0.664], [1.944, 6.269, 2.686], [3.349, 7.181, 5.448]]}}, "run_times": ["melt and quench on the learned potential PET-MAD-S 1.6 (with VASP's single points, to correct its pressure), 6 runs (97 to 102 atoms): 5,486 to 6,219 s each on 4 vCPUs (AMD EPYC, Intel Xeon).", "r²SCAN+rVV10 relaxation in VASP, 6 runs (97 to 102 atoms): 176 to 424 s each on 16 vCPUs (AMD EPYC, Intel Xeon).", "r²SCAN response to a field in VASP, 4 runs (97 to 102 atoms): 412 to 898 s each on 16 vCPUs (AMD EPYC).", "r²SCAN+rVV10 force constants in VASP, 4 runs (97 to 102 atoms): 405 to 697 s each on 16 vCPUs (AMD EPYC, Intel Xeon).", "r²SCAN+rVV10 elastic constants in VASP, 6 runs (97 to 102 atoms): 498 to 778 s each on 16 vCPUs (AMD EPYC, Intel Xeon).", "HSE06 levels in VASP, 4 runs (97 to 102 atoms): 107 to 198 s each on 16 vCPUs (AMD EPYC, Intel Xeon).", "r²SCAN optical spectrum in VASP, 4 runs (97 to 102 atoms): 346 to 650 s each on 16 vCPUs (AMD EPYC, Intel Xeon)."]}